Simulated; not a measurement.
{"material": "La4Pb3", "space_group": "I-43d (220)", "method": "Plane-wave PAW DFT in our DFT code, on a perfect, fully ordered crystal, which may really be disordered, or stable only at another pressure or temperature. The main method, r²SCAN, relaxed it at 0 K within its space group, and searched its primitive cell for a lower electronic or magnetic state. Its Fermi surface is in r²SCAN, PBEsol, LAK (the meta-GGA of Lebeda, Aschebrock and Kümmel), HSE06 and r²SCAN with spin–orbit coupling, all from that structure and any moments, with no further search. Spin–orbit coupling is left out unless it's named. The interpolated bands were cut into sheets at a row of energies, for a thermal mean at 295 K, and Chambers's formula was summed over the electrons' semiclassical orbits on them, without magnetic breakdown. Except in any section on phonons, the scattering isn't calculated. Every state is assumed to have either the same mean free path λ or the same relaxation time, whose size then cancels from the weak-field Hall coefficient. The Hall tensors for assumed scattering in r²SCAN, PBEsol, LAK and HSE06, at 295 K, and any bands' parts of them, come instead from further runs, in which our own code summed the weak-field limit of Chambers's formula over the sheets' triangles, with no orbits. Those sheets were cut at the usual accuracy.", "definitions": "The Hall tensor R is that of E = (R B) × J, and is negative for electrons. Its mean is a third of its trace. The Hall density is 1/|eR|, from that mean, and counts the carriers only for a single round pocket. ρλ is the resistivity times an equal path, and its mean is that of the mean conductivity. The Hall mobility is the size of the mean R over the mean resistivity, so in an anisotropic metal it mixes directions. It's left out where the anisotropy is extreme, or puts it above the mobility for every choice of axes. The ballistic conductance is per area of the named plane. x lies along a, y in the plane of a and b, and z at right angles to both.", "tests": "Our tests, as shares of a Hall tensor's largest component (or of 0.5e-10 m³/C, if that is more), for assumed scattering: in the main method, finer meshes and sheets moved about 4,000 metals' tensors at 0 K by a median 0.3%, about one in 100 by over 10%, and the worst by 56%. Our own sum over the triangles stands in for the orbits where the usual sheets failed, where ρλ differs over tenfold between directions, or where the tensors at 0 and 295 K lie very far apart. In PBEsol, VASP with BoltzTraP2 repeated 131 cells of up to 8 atoms within a median 2.5% for equal paths and 5% for equal times, though a tenth were over about 20% off, and the worst 73%. The finer settings moved the mean transverse magnetoresistance at 100 T nm by a median 0.3% of itself and up to 20%, where it's over 0.001%. HSE06's k-mesh is twice as coarse as the others', and neither it nor the phonons' meshes were tested.", "lab_check": "Our Hall coefficients missed their lab check, which was fixed beforehand for equal paths. In 15 nonmagnetic compounds at room temperature, two of them silicides and none an aluminide, the main method's differed from the measured ones by a median 59%, with one sign wrong, and 5 of 14 elements' signs were wrong too. For equal times the compounds' differed by 57%, with no sign wrong. With the phonons' own scattering they differed by 39%, with no sign wrong, in the 14 that gave a value. Most of the measurements are of films or were read off figures, and three doubtful ones were left out. Other studies of three of our worst misses, which we looked for only afterwards, differ from those used by up to tenfold and lie nearer to ours, so these figures may overstate our errors up to twofold.", "series": ["Crystals in I-43d with 8 La and 6 X in the primitive cell: Hall coefficients"], "doubts": ["Some of these results are doubtful; see the notes after them."], "with_the_phonons'_scattering": "Its phonons weren't calculated, so its stability is unchecked too.", "Hall_coefficient_at_295_K_for_assumed_scattering_1e-10_m3_C": {"r²SCAN": {"equal_mean_free_paths": -133.0, "equal_relaxation_times": 566.0}, "PBEsol": {"equal_mean_free_paths": -95.2, "equal_relaxation_times": 204.0}, "LAK": {"equal_mean_free_paths": -201.0, "equal_relaxation_times": 356.0}, "HSE06": {"equal_mean_free_paths": -298.0, "equal_relaxation_times": 471.0}}, "no_result": {"r²SCAN with spin–orbit coupling": "It has a gap, or at least no Fermi surface that could be resolved at 0 K."}, "its_mean_for_equal_paths": {"sign": "All 4 methods with a value have it negative, though they share that assumption.", "range_across_methods_1e-10_m3_C": 203.0, "as_percent_of_their_mean_size": 110.0, "equal_times_give_the_opposite_sign_in": ["r²SCAN", "PBEsol", "LAK", "HSE06"]}, "by_band_in_r²SCAN_for_equal_paths": {"about": "The bands near the Fermi level, upwards in energy, but for those with next to no part. Two that a screw axis sticks together on a face of the zone count as one.", "bands": [{"percent_of_the_conductivity": 1.0, "part_of_the_mean_Hall_coefficient_1e-10_m3_C": 22.7}, {"percent_of_the_conductivity": 6.3, "part_of_the_mean_Hall_coefficient_1e-10_m3_C": 156.0}, {"percent_of_the_conductivity": 42.7, "part_of_the_mean_Hall_coefficient_1e-10_m3_C": 495.0}, {"percent_of_the_conductivity": 49.7, "part_of_the_mean_Hall_coefficient_1e-10_m3_C": -801.0}, {"percent_of_the_conductivity": 0.4, "part_of_the_mean_Hall_coefficient_1e-10_m3_C": -5.75}, {"percent_of_the_conductivity": 0.0, "part_of_the_mean_Hall_coefficient_1e-10_m3_C": -0.033}, {"percent_of_the_conductivity": 0.0, "part_of_the_mean_Hall_coefficient_1e-10_m3_C": -0.012}]}, "magnetoresistance": {"about": "The rise of the resistivity in a field, in % and to no finer than 0.001, for equal paths. It depends only on the field times the path. A mean is over fields and currents along x, y and z. These values have no lab check.", "transverse_mean": {"r²SCAN": {"100 T nm": 12.0, "1000 T nm": 340.0}, "PBEsol": {"100 T nm": 9.9, "1000 T nm": 270.0}, "LAK": {"100 T nm": 10.0, "1000 T nm": 310.0}, "HSE06": {"100 T nm": 11.0, "1000 T nm": 360.0}}, "longitudinal_mean": {"r²SCAN": {"100 T nm": 1.8, "1000 T nm": 12.0}, "PBEsol": {"100 T nm": 1.6, "1000 T nm": 12.0}, "LAK": {"100 T nm": 1.6, "1000 T nm": 11.0}, "HSE06": {"100 T nm": 1.4, "1000 T nm": 9.6}}}, "Fermi_surface": {"r²SCAN": {"rho_lambda_1e-16_ohm_m2": 670.0, "mean_speed_1e5_m_s": 3.68, "ballistic_conductance_1e15_S_m2": {"(001)": 0.0118, "(110)": 0.0108, "(111)": 0.011}}, "PBEsol": {"rho_lambda_1e-16_ohm_m2": 438.0, "mean_speed_1e5_m_s": 3.15, "ballistic_conductance_1e15_S_m2": {"(001)": 0.018, "(110)": 0.0164, "(111)": 0.0169}}, "LAK": {"rho_lambda_1e-16_ohm_m2": 547.0, "mean_speed_1e5_m_s": 3.64, "ballistic_conductance_1e15_S_m2": {"(001)": 0.0145, "(110)": 0.0132, "(111)": 0.0135}}, "HSE06": {"rho_lambda_1e-16_ohm_m2": 617.0, "mean_speed_1e5_m_s": 4.24, "ballistic_conductance_1e15_S_m2": {"(001)": 0.0129, "(110)": 0.0117, "(111)": 0.012}}}, "at_0_K": {"Hall_coefficient_1e-10_m3_C": {"r²SCAN": {"equal_mean_free_paths": -1250.0, "equal_relaxation_times": 248.0}, "PBEsol": {"equal_mean_free_paths": -683.0, "equal_relaxation_times": 132.0}, "LAK": {"equal_mean_free_paths": -859.0, "equal_relaxation_times": 180.0}, "HSE06": {"equal_mean_free_paths": -972.0, "equal_relaxation_times": 270.0}, "r²SCAN with spin–orbit coupling": "It has a gap, or at least no Fermi surface that could be resolved at 0 K."}, "largest_change_of_a_component_with_finer_meshes_and_sheets_in_r²SCAN": {"equal_mean_free_paths": {"1e-10_m3_C": 3.9, "percent_of_the_largest_component": 0.3}, "equal_relaxation_times": {"1e-10_m3_C": 0.076, "percent_of_the_largest_component": 0.0}}}, "copper_calculated_likewise": {"Hall_coefficient_at_295_K_1e-10_m3_C": {"with_the_phonons'_scattering": {"r²SCAN": -0.399, "PBEsol": -0.389, "RPBE": -0.477}, "equal_mean_free_paths": {"r²SCAN": -0.357, "PBEsol": -0.358, "LAK": -0.35, "HSE06": -0.375}, "equal_relaxation_times": {"r²SCAN": -0.452, "PBEsol": -0.453, "LAK": -0.444, "HSE06": -0.472}}, "transverse_magnetoresistance_at_100_T_nm_percent": {"r²SCAN": 0.027, "PBEsol": 0.027, "LAK": 0.027, "HSE06": 0.028}}, "structure_in_r²SCAN": {"conventional_cell": {"lengths_A": [9.9306, 9.9306, 9.9306], "angles_deg": [90.0, 90.0, 90.0]}, "primitive_vectors_A": [[-4.9653, 4.9653, 4.9653], [4.9653, -4.9653, 4.9653], [4.9653, 4.9653, -4.9653]], "fractional_sites": [["La", 0.1366, 0.1366, 0.1366], ["La", 0.5, 0.0, 0.3634], ["La", 0.0, 0.3634, 0.5], ["La", 0.3634, 0.5, 0.0], ["La", 0.6366, 0.6366, 0.6366], ["La", 0.5, 0.0, 0.8634], ["La", 0.8634, 0.5, 0.0], ["La", 0.0, 0.8634, 0.5], ["Pb", 0.25, 0.625, 0.375], ["Pb", 0.75, 0.875, 0.125], ["Pb", 0.375, 0.25, 0.625], ["Pb", 0.125, 0.75, 0.875], ["Pb", 0.625, 0.375, 0.25], ["Pb", 0.875, 0.125, 0.75]]}, "notes_on_the_results": {"doubts": ["In r²SCAN, PBEsol, LAK and HSE06 its Fermi surface is small, so a slight shift of its bands or slight doping could change these values greatly.", "It has a gap, or nearly one, in r²SCAN with spin–orbit coupling, so it may be no metal.", "The mean Hall coefficient's sign depends on the scattering: r²SCAN's for equal paths is the opposite of that for equal times, and so may be wrong.", "In r²SCAN its bands' parts of the mean Hall coefficient for equal paths nearly cancel, so unequal scattering could change even its sign."]}, "run_times": ["r²SCAN relaxation of the crystal, with a search for lower electronic states, in our DFT code (14 atoms): 171 s on 32 vCPUs (AMD EPYC).", "r²SCAN Fermi sheets at 295 K, with their orbits in a magnetic field, in our DFT code (14 atoms): 257 s on 16 vCPUs (Intel Xeon).", "r²SCAN Fermi sheets at 0 K, with their orbits in a magnetic field, in our DFT code, 2 runs (14 atoms): 83 to 358 s each on 16 vCPUs (Intel Xeon).", "PBEsol Fermi sheets at 295 K, with their orbits in a magnetic field, in our DFT code (14 atoms): 236 s on 16 vCPUs (Intel Xeon).", "PBEsol Fermi sheets at 0 K, with their orbits in a magnetic field, in our DFT code (14 atoms): 30 s on 16 vCPUs (Intel Xeon).", "LAK Fermi sheets at 295 K, with their orbits in a magnetic field, in our DFT code (14 atoms): 140 s on 16 vCPUs (Intel Xeon).", "LAK Fermi sheets at 0 K, with their orbits in a magnetic field, in our DFT code (14 atoms): 31 s on 16 vCPUs (AMD EPYC).", "HSE06 Fermi sheets at 295 K, with their orbits in a magnetic field, in our DFT code (14 atoms): 225 s on 16 vCPUs (Intel Xeon).", "HSE06 Fermi sheets at 0 K, with their orbits in a magnetic field, in our DFT code (14 atoms): 140 s on 16 vCPUs (Intel Xeon).", "r²SCAN with spin–orbit coupling Fermi sheets at 295 K, with their orbits in a magnetic field, in our DFT code, in which at least one calculation stopped for want of memory: 317 s on 16 vCPUs (Intel Xeon).", "r²SCAN with spin–orbit coupling Fermi sheets at 295 K, with their orbits in a magnetic field, in our DFT code (14 atoms): 100 s on 16 vCPUs (AMD EPYC).", "r²SCAN with spin–orbit coupling Fermi sheets at 0 K, with their orbits in a magnetic field, in our DFT code (14 atoms): 248 s on 16 vCPUs (Intel Xeon).", "r²SCAN Fermi sheets at 295 K, for the sum over their triangles, in our DFT code (14 atoms): 214 s on 16 vCPUs (Intel Xeon).", "PBEsol Fermi sheets at 295 K, for the sum over their triangles, in our DFT code (14 atoms): 91 s on 16 vCPUs (AMD EPYC).", "LAK Fermi sheets at 295 K, for the sum over their triangles, in our DFT code (14 atoms): 117 s on 16 vCPUs (AMD EPYC).", "HSE06 Fermi sheets at 295 K, for the sum over their triangles, in our DFT code (14 atoms): 536 s on 16 vCPUs (Intel Xeon)."]}